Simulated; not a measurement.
{"formula": "TiV6Sn6", "space_group": "P6/mmm", "property": "electric field gradients and quadrupole couplings", "method": {"name": "r²SCAN", "program": "dft", "known_error": "In our tests on 74 crystals, none a known magnet or with a U, 83 quadrupole couplings lay typically 10% from the measured ones, but small ones can be far off, and in four salts with nearly degenerate d orbitals Fe's Mössbauer splittings were mostly 1.6 to 3 times too large."}, "notes": ["The gradients are for atoms at rest. Vzz is the tensor's principal value of largest size. A coupling is the size of eQVzz/h, for the isotope's tabulated quadrupole moment Q (Stone, IAEA, INDC(NDS)-0833, 2021). A site's number counts its element's sites in the structure's order.", "Spin–orbit coupling is left out, which can move the gradients at and beside Sn. In our tests it moved some heavy elements' by next to nothing, and Bi's in Bi₂Se₃ by over half.", "The gradients are those of the magnetic state, whose order, uneven filling of the orbitals or slight distortion can give a site a gradient or an asymmetry that the structure's symmetry forbids. Where it makes a site's atoms differ, the largest is given. An NQR line leaves out the hyperfine field of that order, which would split it.", "The remaining notes are on the crystal's structure and ground state.", "r²SCAN puts grey tin, the reference for Sn, about 0.1 eV per atom too far below white tin, the metal (against the real difference in Mehl et al., arXiv:2010.07168). So a metal's formation energy can be about 0.1 eV too high for each Sn atom, as our fit to measured intermetallics also finds, with a wide scatter. That changes its energy above the hull only where elemental Sn is a competing phase."], "caution": "Some of these results are doubtful; see the notes after them.", "values": {"sites": {"Ti": {"Vzz_1e21_V_per_m2": -2.43, "asymmetry": 0.01, "isotope": "49Ti", "quadrupole_coupling_size_MHz": 14.5, "highest_NQR_line_MHz": 3.11}, "V": {"Vzz_1e21_V_per_m2": -6.0, "asymmetry": 0.69, "Vzz_axis": "at right angles to c", "isotope": "51V", "quadrupole_coupling_size_MHz": 7.55, "highest_NQR_line_MHz": 1.54}, "Sn1": {"Vzz_1e21_V_per_m2": -21.4, "asymmetry": 0.04}, "Sn2": {"Vzz_1e21_V_per_m2": -24.0, "asymmetry": 0.01}, "Sn3": {"Vzz_1e21_V_per_m2": 20.2, "asymmetry": 0.04}}}, "structure": {"cell": {"a": 5.433, "c": 9.239}, "sites": [["Ti", "1a", 0, 0, 0], ["V", "6i", 0.5, 0, 0.2476], ["Sn", "2c", "1/3", "2/3", 0], ["Sn", "2d", "1/3", "2/3", 0.5], ["Sn", "2e", 0, 0, 0.3087]], "relaxed_in": "r²SCAN", "starting_structure": "a guess, made by putting other elements into another crystal's structure, and relaxing or resizing it with learned potentials"}, "ground_state": {"method": "r²SCAN", "program": "dft", "energy_above_hull_meV_per_atom": 12, "magnetic_order": "ferrimagnetic"}, "notes_on_the_results": {"notes": ["By Löwdin's projections, V's d orbitals hold 4.03 electrons, and dxy + dx²−y² − (dxz + dyz)/2 − dz² is −0.14, with z along the axis of Vzz. These counts move charge from anions to cations, so they compare only between sites with like neighbours, and to about 0.03 electron. A positive imbalance makes Vzz more positive, but uneven p orbitals, which aren't counted, often outweigh it.", "At Ti, Sn1, Sn2 and Sn3, a coarser mesh of k-points may change the gradient by up to a quarter, or by 0.04 × 10²¹ V/m² where it is small.", "The remaining notes are on the crystal's structure and ground state.", "Only some starts reach its moments, and DFT often gives such a metal moments that the real one lacks, so this one's may not be real.", "A distortion to a lower symmetry strains the crystal by up to 0.4%, which is averaged out in the structure that is given."]}, "run_times": {"this_property": ["r²SCAN single point with electric field gradients (26 atoms, 240 k-points, spin-polarised): 3.5 min on 16 vCPUs (Intel Xeon).", "r²SCAN single point with electric field gradients (26 atoms, 135 k-points, spin-polarised): 13 min on 4 vCPUs (Intel Xeon).", "r²SCAN single point (26 atoms, 192 k-points, spin-polarised): 37 min on 4 vCPUs (Intel Xeon).", "Together these used 4.2 vCPU-hours."]}}